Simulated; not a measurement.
{"formula": "Cs2HgPdF6", "space_group": "I4/mmm", "property": "spin–orbit splittings at the band edges", "method": {"name": "r²SCAN with spin–orbit coupling", "program": "dft", "known_error": "In our tests on 11 semiconductors with no atom heavier than tellurium, r²SCAN's split-off energies were typically 5% under the measured ones (in Carrier and Wei, arXiv:cond-mat/0403409), while its gaps are usually too narrow, and its spin splittings have had only one test against measurement (Sakano et al., arXiv:1205.3005)."}, "notes": ["The bands, and so the gap, were made self-consistent with spin–orbit coupling, with no atom moved.", "The crystal has an inversion, which with time reversal keeps every level twofold, so no band's spins are split.", "Coordinates of k are in the reciprocal axes of the conventional cell.", "The remaining notes are on the crystal's structure and ground state.", "In our tests on compounds of Rh, Ir, Pd, Pt or Au with oxygen or a halogen, the gap in r²SCAN was typically 30 to 50% narrower than HSE06's, which may itself be too wide."], "caution": "Some of these results are doubtful; see the notes after them.", "structure": {"cell": {"a": 6.319, "c": 9.69}, "sites": [["Cs", "4d", 0, 0.5, 0.25], ["Hg", "2a", 0, 0, 0], ["Pd", "2b", 0, 0, 0.5], ["F", "4e", 0, 0, 0.2108], ["F", "8h", 0.2778, 0.2778, 0]], "relaxed_in": "r²SCAN", "starting_structure": "a calculated one from the Open Quantum Materials Database"}, "values": {"r²SCAN_gap_without_the_coupling_eV": 1.39, "r²SCAN_gap_with_the_coupling_eV": 1.37, "valence_top_at": "Γ", "conduction_bottom_at": "zone-boundary point k = (0.5, 0.5, 0.5)", "valence_spin_splitting_meV": 0, "valence_spin_splitting_coefficient_α_eV_Å": 0, "conduction_spin_splitting_meV": 0, "conduction_spin_splitting_coefficient_α_eV_Å": 0}, "ground_state": {"method": "r²SCAN", "program": "dft", "energy_above_hull_meV_per_atom": 12, "magnetic_order": "none"}, "notes_on_the_results": {"notes": ["Without the coupling, the valence edge at Γ has three levels within 562 meV. With it, the second pair of levels there lies 477 meV lower than the first, and the third 755 meV lower. The closest fit to one threefold level has a split-off energy of 356 meV. That doesn't count as a value, since levels so far apart may be unrelated, and fit by chance.", "Without the coupling, the conduction edge isn't a threefold level that lies clear of the other bands, so it gets no split-off energy."]}, "run_times": {"this_property": ["r²SCAN+SOC single point with band energies (10 atoms, 75 k-points, with a search for the band edges over many further k-points): 35 s on 16 vCPUs (Intel Xeon)."]}}